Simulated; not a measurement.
{"formula": "DyAsSe", "space_group": "Pnma", "property": "lattice thermal conductivity", "of": {"temperature_K": 300}, "method": {"name": "the phonons' Boltzmann equation with three-phonon, four-phonon and isotope scattering but none by electrons, and wave-like tunnelling between branches, on forces from r²SCAN", "program": "Our DFT code, phono3py 4.13 and FourPhonon 1.3, with our own scripts for the force constants", "known_error": "In our test of r²SCAN near 300 K on 44 crystals that are bonded in three dimensions, it lay typically 13% above single crystals' measured values and 50% above polycrystals', and one in ten was off by a factor of 2. None of those was a metal or a magnet, or held hydrogen."}, "notes": ["The crystal is taken as perfectly ordered, and any mixing of its elements on one kind of site, as in a solid solution, would usually lower the conductivity, and greatly if their masses differ widely.", "The conductivity is a mean over directions, for the perfect lattice as it is at 0 K, whether or not that survives to this temperature.", "The force constants were fitted to the forces in 118 randomly displaced supercells, without the long-range forces of Born charges, which need a gap.", "In r²SCAN the crystal has no gap, or one of under 0.1 eV. Heat that electrons carry, which is most of a good metal's, is left out, and so is their scattering of phonons. In our test, InAs, InSb and black phosphorus, whose calculated gaps are under 0.1 eV, came within 13% of their measured conductivities. Cu, TiC and θ-TaN came within 15% of the lattice's part in published calculations that have that scattering, but W was 4 times as high. Al was about 2 to 3.5 times as high as published even without it. TiN, HfN, TaC and NbC, which were checked for their high values, were 4 to 9 times as high as published lattice parts.", "The strongest bonds set the cubic forces' share, which says little of a loosely held atom.", "The carriers' medians are weighted by the heat that each mode carries, and that of the free path needn't be the product of the other two. These medians follow whichever modes still carry the heat, so more scattering can raise them.", "The carriers' speed along a direction is only its part that way, and the figures that name no direction are of the mean.", "Branches are counted from the lowest at each wavevector.", "The phonons' mesh has 675 wavevectors, and a listed mode's share of the heat is that of all its equivalent wavevectors together. The modes nearest Γ also stand for the longer waves that the mesh misses, so their shares, and those of the lowest frequencies, depend on the mesh.", "Tunnelling between branches is in the conductivity, and is left out of the shares of the heat and of the medians.", "The 4f levels of Dy, which scatter phonons and hold heat in a real crystal, are left out.", "The heat capacity and the diffusivity too are the vibrations' alone.", "The supercells' electrons are smeared by 0.2 eV, which weakens any anomaly that comes from the Fermi surface.", "Wavevectors q are in the reciprocal axes of the conventional cell.", "Our tests of these vibrations against measurement had no crystal with a partly filled 4f shell in the core.", "The remaining notes are on the crystal's structure and ground state.", "Dy is calculated as trivalent, with its 4f electrons held in the core, so their moment and levels are left out. Its PAW file is pslibrary's, regenerated with an added f projector that was set by agreement with VASP."], "caution": "Some of these results are doubtful; see the notes after them.", "values": {"conductivity_W_per_m_K": 5.8, "conductivity_by_axis_W_per_m_K": {"a": 2.8, "b": 8.0, "c": 6.8}, "isotopically_pure_conductivity_W_per_m_K": 6.0, "conductivity_in_100_nm_grains_W_per_m_K": 4.5, "conductivity_by_axis_within_one_100_nm_grain_W_per_m_K": {"a": 1.9, "b": 6.3, "c": 5.3}, "frequency_below_which_heat_is_carried_in_100_nm_grains_cm-1": {"50%": 87, "90%": 153}, "percent_of_heat_by_the_lowest_three_branches_in_100_nm_grains": 25, "lattice_thermal_diffusivity_mm2_per_s": 3.3, "isochoric_heat_capacity_MJ_per_m3_K": 1.79, "heat_carriers": {"median_free_path_nm": 19, "median_speed_km_per_s": 2.0, "median_lifetime_ps": 9.9, "percent_of_heat_capacity_that_carries_half_the_heat": 5.0}, "heat_carriers_along_the_best_direction": {"median_speed_km_per_s": 1.6, "median_lifetime_ps": 9.7, "percent_of_heat_capacity_that_carries_half_the_heat": 3.7}, "heat_carriers_along_the_worst_direction": {"median_speed_km_per_s": 1.6, "median_lifetime_ps": 12, "percent_of_heat_capacity_that_carries_half_the_heat": 0.6}, "frequency_below_which_heat_is_carried_cm-1": {"50%": 77, "90%": 141}, "percent_of_heat_by_frequency_cm-1": {"0 to 40": 22, "40 to 60": 14, "60 to 80": 17, "80 to 100": 14, "100 to 120": 17, "120 to 140": 7, "140 to 160": 3, "160 to 180": 3, "over 180": 4}, "percent_of_heat_by_branch": {"1": 11, "2": 11, "3": 11, "4": 5, "5": 10, "6": 4, "7 to 36": 48}, "modes_that_carry_the_most_heat": [{"branch": 3, "at": "q = (0, 1/15, 0)", "equivalent_wavevectors": 2, "frequency_cm-1": 26, "speed_km_per_s": 4.5, "lifetime_ps": 48, "percent_of_heat": 1.4}, {"branch": 5, "at": "q = (1/3, 1/15, 1/15)", "equivalent_wavevectors": 8, "frequency_cm-1": 44, "speed_km_per_s": 4.2, "lifetime_ps": 16, "percent_of_heat": 1.4}, {"branch": 3, "at": "q = (0, 0, 1/15)", "equivalent_wavevectors": 2, "frequency_cm-1": 24, "speed_km_per_s": 4.3, "lifetime_ps": 53, "percent_of_heat": 1.4}, {"branch": 5, "at": "q = (1/3, 1/15, 0)", "equivalent_wavevectors": 4, "frequency_cm-1": 36, "speed_km_per_s": 4.1, "lifetime_ps": 26, "percent_of_heat": 1.2}, {"branch": 3, "at": "q = (1/3, 0, 0)", "equivalent_wavevectors": 2, "frequency_cm-1": 27, "speed_km_per_s": 4.0, "lifetime_ps": 40, "percent_of_heat": 1.2}, {"branch": 5, "at": "q = (1/3, 0, 1/15)", "equivalent_wavevectors": 4, "frequency_cm-1": 35, "speed_km_per_s": 3.9, "lifetime_ps": 28, "percent_of_heat": 1.1}, {"branch": 3, "at": "q = (0, 1/15, 1/15)", "equivalent_wavevectors": 4, "frequency_cm-1": 38, "speed_km_per_s": 4.6, "lifetime_ps": 20, "percent_of_heat": 1.1}, {"branch": 1, "at": "q = (1/3, 1/15, 1/15)", "equivalent_wavevectors": 8, "frequency_cm-1": 25, "speed_km_per_s": 2.4, "lifetime_ps": 35, "percent_of_heat": 1.0}], "heat_capacity_weighted_anharmonic_linewidth_percent_of_frequency": 0.72, "cubic_forces_at_classical_thermal_displacements_percent_of_harmonic": 17, "four_phonon_percent_of_heat_carrying_phonons_scattering": 8, "tunnelling_percent_of_conductivity": 2}, "structure": {"cell": {"a": 17.468, "b": 3.886, "c": 3.929}, "sites": [["Dy", "4c", 0.1397, 0.25, 0.234], ["As", "4c", 0.0018, 0.25, 0.7123], ["Se", "4c", 0.3125, 0.25, 0.2364]], "relaxed_in": "r²SCAN", "starting_structure": "a calculated one from the Materials Project"}, "ground_state": {"method": "r²SCAN", "program": "our DFT code", "energy_above_hull_meV_per_atom": 0, "magnetic_order_without_4f_moments": "none"}, "notes_on_the_results": {"notes": ["The conductivity would be 11% higher without four-phonon scattering, and 4% lower in the relaxation-time approximation.", "Our own correction for the longest sound waves, which phono3py's mesh samples poorly, gives 7% of the conductivity.", "The grains' walls are taken to scatter every phonon. The conductivity in grains includes 0.14 W/(m K) of tunnelling, which was calculated again with the walls' scattering added to the modes' widths. The values by axis within one grain include tunnelling.", "By the fitted force constants, the lowest optical mode at Γ is 39 cm⁻¹, moving the atoms mostly along b, with 67% of its kinetic energy on Dy and 33% on Se; and the lowest mode of the waves that double the cell, at q = (1/2, 0, 0), is 22 cm⁻¹, moving the atoms mostly along b, with 53% of its kinetic energy on Dy, 25% on Se and 22% on As. Under 40 cm⁻¹ the fit can be off by tens of cm⁻¹, and can hide a weak instability. A mode can be low because its atoms are heavy, so these shares needn't show which atom is held most loosely.", "A separate calculation of its harmonic spectrum, by frozen waves, found no imaginary mode at its own wavevectors.", "The remaining notes are on the crystal's structure and ground state.", "The ground state's bands, in r²SCAN, touch or overlap only slightly, and that functional can close a real gap."]}, "run_times": {"this_property": ["Drawing of randomly displaced supercells: 1 s on 4 vCPUs (AMD EPYC).", "Our DFT code, r²SCAN single point, 122 runs: from 27 s (36 atoms, 30 k-points) to 2.4 min (48 atoms, 56 k-points) on 16 vCPUs, summing to 2.5 h.", "phono3py and FourPhonon, phonon Boltzmann transport with three-phonon scattering and randomly sampled four-phonon processes, after a fit of force constants to given forces (12 atoms, 675 three-phonon q-points): 5.0 min on 16 vCPUs (AMD EPYC).", "Together these used 42 vCPU-hours."]}}